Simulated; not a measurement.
{"title": "On fluorinated α-Al₂O₃(0001), with 15.3 F per nm², one Al atom takes 1 CH₃COO in exchange for the surface's halide", "sort": "ligand exchange", "process": "A model of a step in thermal atomic layer etching. Materials and reagents are varied systematically, so this pair needn't be a known or workable etch.", "surface": "fluorinated α-Al₂O₃(0001), with 15.3 F per nm². The reacting atom is one of the top Al atoms, chosen for its bonds to F. It starts with 3 O and 3 F as neighbours, of which no F is terminal.", "notation": "Each energy is that of its equation's right side less the left, so it's negative where energy is released. What isn't in square brackets is a gas.", "series": [{"series": "On fluorides and fluorinated surfaces, a metal atom takes 1 CH₃COO in exchange for the surface's halide", "what_changes": "the surface", "here": "fluorinated α-Al₂O₃(0001), with 15.3 F per nm²"}, {"series": "On fluorinated α-Al₂O₃(0001), with 15.3 F per nm², one Al atom takes 1 of an anionic ligand in exchange for the surface's halide", "what_changes": "the ligand", "here": "CH₃COO"}, {"series": "On fluorinated α-Al₂O₃(0001), with 15.3 F per nm², one Al atom takes one CH₃COO after another", "what_changes": "their number", "here": 1}], "method": {"slab": "The slab was cut from the bulk crystal, with 4 Al–O₃–Al layers, of which the lowest is held. Each outer Al and its three O were replaced by three F. Its back has the same ending, which is held too. For this record DFT relaxed all but the 28 held atoms of the slab's 126 (Al₄₂O₄₂F₄₂), in a periodic cell of 12.58 by 12.58 Å at 120° (1.37 nm²) that is 25 Å high.", "dft": "Plane-wave PAW DFT in our DFT code, with a cutoff of 570 eV (around which the plane waves fade out), the Γ point alone, Gaussian smearing of 0.02 eV and a dipole correction. Each gas is one molecule in a box, at the same cutoff. Structures were converged on r²SCAN+rVV10's own forces, to 0.03 eV/Å unless a doubt says otherwise, by our optimiser, in which a learned potential only chooses the next point. Each energy is then a single point with a search for lower electronic states, magnetic ones included. The values in HSE06-D3(BJ), rev-vdW-DF2, RPBE and ωB97M-V are such single points on r²SCAN+rVV10's structures, and not those methods' own minima or saddles. RPBE has no dispersion term, so can put a state that dispersion binds, as it does a large adsorbed molecule, far too high.", "search": "Each changed surface was searched with the potential PET-MAD-S 1.6, learned from r²SCAN without spin, with D3(BJ) added, in 144 to 480 relaxations from random starts, short hot dynamics, ligands placed anew and hops of anions. Only forms in which every ligand is whole and bonded to the reacting atom, and no other metal atom has moved by over 1.6 Å, were counted. Those counts include a deeper search, from new starts and with more moves of anions, for the surface without its Al atom and 3 F. The vacancy was also searched without the limit on moves, which gained 0.1 eV at most. Molecules' shapes and spins were searched with the learned potential OrbMol-v2. DFT relaxed the lowest one or few of each, and its own lowest is given. A lower form may exist."}, "known_errors": ["This sort missed our check against the temperatures at which chlorosilanes and TiCl₄ begin to etch fluoride powders, which tests only an order. Over 17 cases, the energy of an atom's whole removal from one flat face in r²SCAN+rVV10 put 28 of 38 like pairs (74%) in the measured order, where the mark was 75% and chance gives 50%. Those cases rest on seven slabs, and no other ligand or sort of surface was tested.", "A search with twice the effort and another seed led DFT to a form of one of the changed surfaces over 0.1 eV lower in 11 of 46 repeated cases (by up to 1.33 eV). Those repeats were made without any deeper search. On halides, slabs with 1.5 to 2.1 times the atoms changed 12 cases' energies by 0.076 eV on average (2.1% of their mean size), and by at most 0.22. VASP, on the same structures and where it found the same total moments, changed 26 cases' energies by 0.035 eV on average (1.3% of their mean size), and by at most 0.18. A finer k-mesh changed 24 cases' energies by 0.007 eV on average (0.2% of their mean size), and by at most 0.08.", "With two or more ligands on the atom, one search alone can miss a far lower form. ", "Molecules and crystals passed our check of the changes between like cases, against measured or tabulated enthalpies, which include the vibrations that these energies lack. r²SCAN+rVV10's mean errors, with their shares of the enthalpies' mean size, were 0.17 eV (5%) for 19 sublimations of halides, 0.10 eV (9%) for 13 gaseous dimers and adducts, 0.31 eV (33%) for 9 gas reactions that each exchange two to four F for Cl (half of it from InF₃ alone) and 0.33 eV (35%) for 4 reactions that form gaseous acetylacetonates. In the first two groups its values mostly lie above the enthalpies. On r²SCAN+rVV10's structures the four shares were 4, 8, 50 and 52% in HSE06-D3(BJ); 11, 10, 39 and 46% in rev-vdW-DF2; 43, 42, 41 and 53% in RPBE; 4, 5, 35 and 24% in ωB97M-V.", "Energies are electronic ones, extrapolated to no smearing, with no zero-point, thermal or entropy terms and no spin–orbit coupling. They hold for this slab and coverage, and the slab's size wasn't varied for this case.", "These are differences between minima. No barrier was calculated, nor any decomposition of the ligands, and each gas is the one written molecule, though some would condense or form larger ones."], "doubts": ["Its metal atoms are sixfold, under a closed layer of bridging F, so it's probably far less reactive than a rough fluorinated surface."], "values": [{"quantity": "energy to take up the last ligand from its acid", "definition": "[the starting surface] + CH₃COOH → [the surface with 1 CH₃COO on its Al atom and 1 F fewer] + HF", "eV": {"r²SCAN+rVV10": 0.68, "HSE06-D3(BJ)": 0.6, "rev-vdW-DF2": 0.67, "RPBE": 1.18, "ωB97M-V": 0.58}, "agreement": "The 4 methods with dispersion agree on the sign, and span 0.10 eV, or 15% of r²SCAN+rVV10's value. RPBE, without dispersion, has the same sign as r²SCAN+rVV10."}, {"quantity": "energy for the atom to leave with its ligands", "definition": "[the surface with 1 CH₃COO on its Al atom and 1 F fewer] → [the surface without its Al atom and 3 F] + AlF₂(CH₃COO)", "eV": {"r²SCAN+rVV10": 3.67, "HSE06-D3(BJ)": 3.51, "rev-vdW-DF2": 2.93, "RPBE": 0.96, "ωB97M-V": 3.61}, "agreement": "The 4 methods with dispersion agree on the sign, and span 0.74 eV, or 20% of r²SCAN+rVV10's value. RPBE, without dispersion, has the same sign as r²SCAN+rVV10."}, {"quantity": "energy for the atom to leave as its plain halide", "definition": "[the starting surface] → [the surface without its Al atom and 3 F] + AlF₃", "eV": {"r²SCAN+rVV10": 4.86, "HSE06-D3(BJ)": 4.6, "rev-vdW-DF2": 4.01, "RPBE": 2.45, "ωB97M-V": 4.67}, "agreement": "The 4 methods with dispersion agree on the sign, and span 0.85 eV, or 17% of r²SCAN+rVV10's value. RPBE, without dispersion, has the same sign as r²SCAN+rVV10."}, {"quantity": "energy of the whole removal from this site", "definition": "[the starting surface] + CH₃COOH → [the surface without its Al atom and 3 F] + AlF₂(CH₃COO) + HF", "eV": {"r²SCAN+rVV10": 4.36, "HSE06-D3(BJ)": 4.11, "rev-vdW-DF2": 3.6, "RPBE": 2.14, "ωB97M-V": 4.19}, "agreement": "The 4 methods with dispersion agree on the sign, and span 0.76 eV, or 17% of r²SCAN+rVV10's value. RPBE, without dispersion, has the same sign as r²SCAN+rVV10."}], "states": {"about": "All of these are r²SCAN+rVV10's, unless a key names another method. An atom's number is its place in the cell, and a bonded neighbour is any atom within about 1.3 times the sum of the covalent radii. A slab's gap and edges are those of the whole thin slab at its k-points, surface states and underside included, so they aren't the material's own. Where a molecule has no bound empty level, its LUMO is a state of its box. The dipole is the whole cell's, and is positive where its positive end is on top. Numbers differ from state to state. Positions are those of the reacting atom, its ligands and their bonded neighbours, or of the atoms around a vacancy, with the vacuum along +z.", "each": [{"state": "the starting surface", "formula": "Al₄₂O₄₂F₄₂", "bonded_neighbours_Å": {"Al104": "F113 1.76, F116 1.76, F120 1.76, O79 1.92, O74 1.92, O73 1.92"}, "bonds_that_tie_it_to_the_surface_Å": {"Al104": [1.76, 1.76, 1.76, 1.92, 1.92, 1.92]}, "bader_charges_e": {"Al104": 2.62}, "gap_eV": {"r²SCAN+rVV10": 7.71, "HSE06-D3(BJ)": 8.7}, "band_edges_from_the_vacuum_eV": {"r²SCAN+rVV10": {"highest_filled": -9.32, "lowest_empty": -1.61}, "HSE06-D3(BJ)": {"highest_filled": -10.19, "lowest_empty": -1.5}}, "dipole_e_Å": -0.04, "positions_Å": "O73 1.11 0.96 10.24; O74 0.28 -1.44 10.24; O79 -1.39 0.48 10.24; Al104 0.00 0.00 11.48; F113 1.52 -0.31 12.31; F116 -1.03 -1.15 12.31; F120 -0.49 1.47 12.31"}, {"state": "the surface with 1 CH₃COO on its Al atom and 1 F fewer", "formula": "Al₄₂C₂H₃O₄₄F₄₁", "other_starts_relaxed_by_dft_lie_higher_by_eV": [0.0, 0.03], "bonded_neighbours_Å": {"Al104": "F119 1.76, F113 1.76, O126 1.83, O73 1.94, O74 1.94, O79 1.95"}, "bonds_that_tie_it_to_the_surface_Å": {"Al104": [1.76, 1.76, 1.94, 1.94, 1.95]}, "ligands'_bonds_to_metal_atoms_Å": ["CH₃COO: O126–Al96 1.91, O126–Al104 1.83"], "rise_from_its_starting_place_Å": 0.05, "bader_charges_e": {"Al104": 2.61, "O126": -1.43, "O129": -1.2, "sum over the ligands": -0.84}, "gap_eV": {"r²SCAN+rVV10": 5.91, "HSE06-D3(BJ)": 7.16}, "band_edges_from_the_vacuum_eV": {"r²SCAN+rVV10": {"highest_filled": -7.52, "lowest_empty": -1.61}, "HSE06-D3(BJ)": {"highest_filled": -8.47, "lowest_empty": -1.31}}, "dipole_e_Å": 0.1, "positions_Å": "O73 1.12 0.96 10.24; O74 0.27 -1.44 10.28; O79 -1.39 0.48 10.26; Al96 -0.90 -2.59 11.19; Al104 0.01 0.02 11.53; F113 1.57 -0.32 12.29; F119 -0.45 1.55 12.26; O126 -1.03 -1.16 12.45; C127 -0.97 -1.06 13.84; C128 -1.77 -2.05 14.62; O129 -0.31 -0.19 14.33; H130 -2.81 -2.04 14.31; H131 -1.70 -1.77 15.67; H132 -1.38 -3.05 14.47"}, {"state": "CH₃COOH", "formula": "C₂H₄O₂", "bonded_neighbours_Å": {"H1": "O2 0.97"}, "bader_charges_e": {"H1": 0.59, "O5": -1.23}}, {"state": "HF", "formula": "HF", "bonded_neighbours_Å": {"H1": "F2 0.92"}, "bader_charges_e": {"H1": 0.72, "F2": -0.72}}, {"state": "the surface without its Al atom and 3 F", "formula": "Al₄₁O₄₂F₃₉", "bonded_neighbours_Å": {"O74": "Al96 1.75, Al70 1.79, Al62 1.88", "O79": "Al92 1.75, Al69 1.79, Al62 1.88", "O73": "Al95 1.75, Al67 1.79, Al62 1.88", "Al96": "O74 1.75, O78 1.82, O83 1.86, F112 1.85, F118 1.86", "Al92": "O79 1.75, O76 1.82, O82 1.86, F106 1.85, F116 1.86", "Al95": "O73 1.75, O81 1.82, O88 1.86, F115 1.85, F111 1.86", "F116": "Al103 1.78, Al92 1.86", "F111": "Al99 1.78, Al95 1.86"}, "gap_eV": {"r²SCAN+rVV10": 6.72, "HSE06-D3(BJ)": 7.78}, "dipole_e_Å": 0.28, "positions_Å": "O73 7.45 11.89 10.23; O74 6.58 9.39 10.23; O79 4.84 11.39 10.23; Al92 4.46 12.93 10.98; Al95 8.96 11.46 10.98; Al96 5.44 8.29 10.98; F111 8.82 12.80 12.26; F116 3.37 12.13 12.26"}, {"state": "AlF₂(CH₃COO)", "formula": "AlC₂H₃O₂F₂", "bonded_neighbours_Å": {"Al1": "F2 1.64, F3 1.64, O4 1.86, O7 1.87, C5 2.20"}, "bader_charges_e": {"Al1": 2.59, "F2": -0.88, "F3": -0.88, "O4": -1.33, "O7": -1.33}, "homo_lumo_gap_eV": {"r²SCAN+rVV10": 6.62, "HSE06-D3(BJ)": 8.04}, "positions_Å": "Al1 8.74 10.19 7.99; F2 8.94 10.97 9.42; F3 9.06 10.97 6.59; O4 7.25 9.08 7.93; C5 8.07 8.10 7.96; C6 7.60 6.69 7.90; O7 9.31 8.41 8.01; H8 8.39 6.02 8.24; H9 7.35 6.46 6.86; H10 6.70 6.58 8.49"}, {"state": "AlF₃", "formula": "AlF₃", "bonded_neighbours_Å": {"Al1": "F4 1.63, F3 1.63, F2 1.63"}, "bader_charges_e": {"Al1": 2.6, "F4": -0.87}}]}, "run_times": ["r²SCAN+rVV10 relaxation in our DFT code, with the learned potential PET-MAD choosing the steps, 6 runs (122 to 132 atoms): 31 to 126 s each on 16 vCPUs (AMD EPYC).", "r²SCAN+rVV10 single point in our DFT code, with a search for lower electronic states, 6 runs (122 to 132 atoms): 44 to 105 s each on 16 vCPUs (AMD EPYC, AMD EPYC 9755, Intel Xeon).", "search for low forms with the learned potential PET-MAD and D3(BJ), 5 runs (122 to 132 atoms): 1,379 to 4,270 s each on 16 vCPUs (AMD EPYC, Intel Xeon).", "search for low forms with the learned potential PET-MAD and D3(BJ) (126 atoms): 1,660 s on 32 vCPUs (Intel Xeon).", "rev-vdW-DF2 single point in our DFT code, with a search for lower electronic states, 4 runs (122 to 132 atoms): 33 to 85 s each on 16 vCPUs (AMD EPYC, Intel Xeon).", "RPBE single point in our DFT code, with a search for lower electronic states, 4 runs (122 to 132 atoms): 27 to 47 s each on 16 vCPUs (AMD EPYC).", "HSE06-D3(BJ) single point in our DFT code, with a search for lower electronic states, 3 runs (122 to 126 atoms): 11 to 13 s each on one H200.", "ωB97M-V single point in our DFT code, with a search for lower electronic states, 3 runs (122 to 126 atoms): 25 to 26 s each on one H200.", "HSE06-D3(BJ) single point in our DFT code, with a search for lower electronic states (132 atoms): 15 s on one H100.", "ωB97M-V single point in our DFT code, with a search for lower electronic states (132 atoms): 27 s on one H100.", "search for a molecule's low forms with the learned potential OrbMol-v2, 4 runs (2 to 10 atoms): 14 to 21 s each on 8 vCPUs (AMD EPYC, Intel Xeon).", "r²SCAN+rVV10 relaxation of a molecule in our DFT code, with the learned potential OrbMol-v2 choosing the steps, 4 runs (2 to 10 atoms): 12 to 55 s each on 16 vCPUs (AMD EPYC, Intel Xeon).", "r²SCAN+rVV10 single point of a molecule in our DFT code, with a search for lower electronic states, 4 runs (2 to 10 atoms): 29 to 48 s each on 8 vCPUs (AMD EPYC).", "rev-vdW-DF2 single point of a molecule in our DFT code, with a search for lower electronic states, 4 runs (2 to 10 atoms): 18 to 57 s each on 8 vCPUs (AMD EPYC).", "RPBE single point of a molecule in our DFT code, with a search for lower electronic states, 4 runs (2 to 10 atoms): 9 to 21 s each on 8 vCPUs (AMD EPYC).", "HSE06-D3(BJ) single point of a molecule in our DFT code, with a search for lower electronic states, 3 runs (2 to 8 atoms): 19 to 28 s each on 8 vCPUs (AMD EPYC).", "ωB97M-V single point of a molecule in our DFT code, with a search for lower electronic states, 3 runs (2 to 8 atoms): 63 to 117 s each on 8 vCPUs (AMD EPYC).", "HSE06-D3(BJ) single point of a molecule in our DFT code, with a search for lower electronic states (10 atoms): 35 s on 16 vCPUs (Intel Xeon).", "ωB97M-V single point of a molecule in our DFT code, with a search for lower electronic states (10 atoms): 106 s on 16 vCPUs (AMD EPYC)."]}